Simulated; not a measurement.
{"formula": "PaI2Br2", "space_group": "Pbam", "property": "refractive index and optical absorption", "method": {"name": "r²SCAN+rVV10 by independent particles, moved to HSE06's gap, without excitons, local fields, phonons or spin–orbit coupling", "program": "dft", "known_error": "In our test on PbTe, whose gap spin–orbit coupling nearly closes, this method falsely made it a solar cell of 28% efficiency."}, "notes": ["Spin–orbit coupling, which is left out, splits a partly filled f shell, and may change the gap and this spectrum markedly.", "The onsets share the error of HSE06's gap. We have no test on such magnets, and in our tests on four magnetic dioxides of actinides HSE06 missed the measured gap by 0.3 eV on average.", "Coordinates of k are in the reciprocal axes of the conventional cell.", "The remaining notes are on the crystal's structure and ground state.", "Few compounds of Pa have been made, so a missing competing phase is likelier than usual.", "A partly filled 5f shell has several states in r²SCAN, and a calculation can end in one that is up to 0.1 eV per atom above the lowest, with another gap and another ranking of the magnetic orders.", "r²SCAN puts the filled 5f levels of protactinium too high and the empty ones too low, so the real gap may be much wider than r²SCAN's, as it was by 1.5 to 2 eV in our tests of three dioxides.", "The ground state's two gaps alone don't show whether spin–orbit coupling has inverted the bands.", "With spin–orbit coupling a gap in r²SCAN+rVV10 is usually too narrow, unless the bands are inverted, so it needn't be nearer the real one than the gap without.", "r²SCAN+rVV10 can choose the wrong magnetic order, or give one to a crystal that really has none."], "caution": "Some of these results are doubtful; see the notes after them.", "structure": {"cell": {"a": 6.672, "b": 13.603, "c": 4.375}, "sites": [["Pa", "2a", 0, 0, 0], ["I", "4h", 0.2544, 0.1015, 0.5], ["Br", "4g", 0.2436, 0.3468, 0]], "relaxed_in": "r²SCAN+rVV10", "starting_structure": "a calculated one from the Open Quantum Materials Database"}, "values": {"refractive_index_at_long_wavelengths": 2.18, "electronic_permittivity": 4.76, "refractive_index_at_589_nm": 2.74, "refractive_index_at_589_nm_by_polarisation": {"along a": 2.0, "along b": 2.01, "along c": 3.81}, "birefringence_at_long_wavelengths": 0.635, "birefringence_at_589_nm": 1.808, "abbe_number": null, "onset_of_direct_absorption_at_1_per_μm_eV": 2.34, "onset_above_band_gap_eV": 0.14, "onset_of_direct_absorption_at_10_per_μm_eV": 2.38, "direct_absorption_at_589_nm_per_μm": 0, "efficiency_of_an_ideal_solar_cell_0.5_μm_thick_by_direct_absorption_percent": 12.7}, "ground_state": {"method": "r²SCAN+rVV10", "program": "dft", "energy_above_hull_meV_per_atom": 55, "magnetic_order": "ferromagnetic", "kind_of_order_is_decided_in_this_method": false}, "notes_on_the_results": {"notes": ["Spin–orbit coupling takes much of r²SCAN+rVV10's gap, so this spectrum, which lacks it, may be far from the real one.", "Every transition is moved up by 2.00 eV, which makes the least direct gap 2.32 eV, as in HSE06. The band gap in HSE06 is 2.21 eV, and without phonons nothing is absorbed between the two.", "The transition across r²SCAN+rVV10's least direct gap, at a point near k = (0.44, 0, 0), is forbidden or nearly so: its Kane energy 2|p|²/m is under 0.01 eV. The first transition at that point whose mean Kane energy is 1 eV or more lies 0.12 eV higher. But absorption is strong just above that gap, so the transition across the least direct gap doesn't describe the edge.", "Some polarisation reaches 1 per μm at 2.34 eV, and each has done so by 3.96 eV. But they don't all reach it at once until 4.60 eV. By axis, it is first reached at 3.91 eV along a, 3.96 eV along b and 2.34 eV along c.", "Up to 9 eV, the mean ε₂, smoothed by 0.1 eV, has peaks of 12 at 2.5 eV, 0.23 at 4.1 eV and 5.0 at 7.1 eV.", "The mean index doesn't rise from 656 nm to 486, where it is 2.50 and 1.35, so it has no Abbe number.", "Sunlight (AM1.5G) offers 10.5 mA/cm² above the band gap of 2.21 eV, of which a film 500 nm thick on a mirror, with no reflection at its front, absorbs 7.3 by direct transitions. With only the radiative loss of a perfect absorber with that gap, a film's efficiency would be 12.7%. That is as uncertain as the absorption near the edge.", "The shift exceeds the gap that it corrects, so the strength of the absorption near the edge is uncertain. Where that absorption is strong, the index is uncertain too, even at long wavelengths. In a magnet one shift for all transitions is crude, and those within an ion's own shell, which colour many such crystals, are missing. Local fields would lower the index and the absorption most for light polarised perpendicular to its chains. With Pa, spin–orbit coupling could lower the edge by anything from almost nothing to about 1.2 eV, and no value from this spectrum is corrected for that. If p, d or f levels of Pa and I form a band edge, spin–orbit coupling mixes them, which can brighten a weak or forbidden transition, though not one that parity forbids, and can shrink the spread between polarisations. r²SCAN+rVV10 misplaces the f levels of Pa, so the transitions from or to them are unreliable.", "The remaining notes are on the crystal's structure and ground state.", "The crystal's relaxation moved far from the starting structure.", "The ground state's moments on protactinium are the spins alone, without the orbital moments that spin–orbit coupling brings. The real moments on protactinium, and their order, may be quite different, or they may vanish.", "The magnetic order is undecided, since the lowest states are too close to rank with confidence."]}, "run_times": {"this_property": ["HSE06 single point with band energies (10 atoms, 30 k-points, bands at 8 k-points, spin-polarised): 6.9 min on 16 vCPUs (Intel Xeon).", "HSE06 single point with band energies (10 atoms, 30 k-points, bands at 8 k-points, spin-polarised): 4.4 min on 32 vCPUs (Intel Xeon).", "PBEsol+U single point, 2 runs (10 atoms, 8 k-points, spin-polarised): 20 to 22 s each on 4 vCPUs (Intel Xeon).", "PBEsol+U search for the lowest filling of the orbitals (10 atoms, 8 k-points, spin-polarised, light settings): 4.1 min on 4 vCPUs (Intel Xeon).", "r²SCAN+rVV10 single point with independent-particle optics, 2 runs (10 atoms, 96 k-points, spin-polarised): 63 s (1 k-point for the optics, 39 empty bands) and 18 min (91 empty bands, k·p interpolation between the k-points) on 16 vCPUs (Intel Xeon).", "Together these used 9.5 vCPU-hours."]}}